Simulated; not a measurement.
{"formula": "Tl2Cu3(SeO3)6", "space_group": "P-1", "property": "relaxed structure and formation energy", "method": {"name": "r²SCAN", "program": "dft", "known_error": "On oxides and halides in our tests, it missed measured formation enthalpies by 0.07 eV per atom and volumes by 1% on average. Its competing phases and elements may have used any of our builds. Put on one zero, their energies agreed within 0.13 meV per atom in nine of ten, but about one magnetic run in fifty ended in another state."}, "notes": ["A learned potential took the relaxation's first steps, and DFT finished it. No distortion of lower symmetry was looked for, except any that an order of spins or orbitals brings, so the crystal may be unstable against one.", "The values with spin–orbit coupling rest on a further run, with no atom moved and the spins started along c. All the others leave it out.", "The hull is built from a list of measured and predicted phases of these elements, in the same method. Most of those were relaxed by a learned potential and then loosely by DFT, which in a few left the potential's cell as it was.", "In our tests the cohesive energies of 22 transition metals missed by 0.4 eV per atom on average, and a compound carries its elements' errors in proportion.", "Without spin–orbit coupling, which lowers free atoms of Tl, Pb, Bi and Po, the cohesive energy is too high.", "A label such as Cu1 counts that element's sites, in the structure's order.", "The formation energy is relative to hcp Tl, fcc Cu, trigonal Se and O₂ molecules.", "Our list of phases has no other structure of this formula, so none was compared.", "r²SCAN binds monovalent Cu in oxides too weakly against divalent Cu and the metal, by about 0.1 eV for each Cu atom in our test against measurement. So it makes Cu₂O unstable against CuO and Cu, though the real one is stable.", "Its gap is called direct or indirect in the zone of the magnetic cell, which is twice as large as the crystal's primitive cell and folds its bands.", "r²SCAN can choose the wrong magnetic order, or give one to a crystal that really has none."], "caution": "Some of these results are doubtful; see the notes after them.", "structure": {"cell": {"a": 4.74, "b": 9.699, "c": 10.106, "alpha": 67.34, "beta": 82.03, "gamma": 79.15}, "sites": [["Tl", "2i", 0.4402, 0.3165, 0.6788], ["Cu", "1a", 0, 0, 0], ["Cu", "2i", 0.2065, 0.527, 0.0894], ["Se", "2i", 0.0858, 0.0763, 0.6509], ["Se", "2i", 0.3111, 0.6475, 0.6738], ["Se", "2i", 0.3793, 0.2158, 0.0358], ["O", "2i", 0.0211, 0.9642, 0.8256], ["O", "2i", 0.0727, 0.7462, 0.36], ["O", "2i", 0.104, 0.3608, 0.0389], ["O", "2i", 0.1287, 0.4945, 0.7295], ["O", "2i", 0.26, 0.1494, 0.9214], ["O", "2i", 0.3723, 0.6938, 0.0963], ["O", "2i", 0.4234, 0.4213, 0.4252], ["O", "2i", 0.4336, 0.1056, 0.6402], ["O", "2i", 0.4828, 0.6243, 0.8192]], "relaxed_in": "r²SCAN", "before_relaxation": {"source": "a measured one from the Crystallography Open Database", "space_group": "P-1", "cell": {"a": 4.803, "b": 9.605, "c": 9.934, "alpha": 67.05, "beta": 81.41, "gamma": 77.96}, "sites": [["Tl", "2i", 0.4466, 0.3144, 0.6797], ["Cu", "1a", 0, 0, 0], ["Cu", "2i", 0.2047, 0.5339, 0.0859], ["Se", "2i", 0.0959, 0.0794, 0.6449], ["Se", "2i", 0.3067, 0.6459, 0.6779], ["Se", "2i", 0.3805, 0.209, 0.0409], ["O", "2i", 0.0284, 0.9642, 0.8204], ["O", "2i", 0.0743, 0.7429, 0.3651], ["O", "2i", 0.112, 0.3581, 0.0422], ["O", "2i", 0.1282, 0.4927, 0.7299], ["O", "2i", 0.2641, 0.1457, 0.9229], ["O", "2i", 0.3669, 0.7059, 0.0911], ["O", "2i", 0.425, 0.4246, 0.4213], ["O", "2i", 0.4371, 0.1083, 0.638], ["O", "2i", 0.4702, 0.617, 0.8277]]}}, "values": {"formation_energy_eV_per_atom": -0.81, "energy_above_hull_meV_per_atom": 0, "cohesive_energy_eV_per_atom": 3.64, "band_gap_eV": 1.33, "gap_is_direct": false, "least_direct_gap_eV": 1.41, "density_g_per_cm3": 5.38, "volume_Å3_per_atom": 14.48, "magnetic_order": "antiferromagnetic", "kind_of_order_is_decided_in_this_method": true, "net_moment_μB_per_formula_unit": 0.0, "formation_energy_with_spin_orbit_eV_per_atom": -0.801, "band_gap_with_spin_orbit_eV": 1.33, "dimensions_of_bonding": 3, "is_polar": false, "nearest_neighbours_Å": {"Se–O": 1.7, "Cu–O": 1.91, "Tl–O": 2.22}, "neighbours": {"Tl": "8 O at 2.22 to 2.73 Å", "Cu1": "4 O (2 at 1.91 and 2 at 1.94 Å) [CuO₄ square, angles 87 to 93°]", "Cu2": "6 O (5 at 1.92 to 2.22 and 1 at 2.75 Å) [CuO₆ octahedron, uneven bonds, angles 76 to 102°]", "Se1, Se2 and Se3": "3 O at 1.70 to 1.74 Å [SeO₃ trigonal pyramid]", "O1": "1 Se at 1.70 Å and 1 Cu at 1.91 Å (Se–O–Cu 132°)", "O2": "1 Se at 1.71 Å and 2 Tl at 2.29 and 2.73 Å", "O3": "1 Se at 1.74 Å and 2 Cu at 1.97 and 2.02 Å", "O4": "1 Se at 1.72 Å, 1 Tl at 2.22 Å and 1 Cu at 2.22 Å", "O5 and O6": "1 Se at 1.72 to 1.73 Å, 1 Cu at 1.94 to 1.95 Å (Se–O–Cu 119 to 122°) and 1 Tl at 2.50 to 2.51 Å", "O7": "1 Se at 1.70 Å and 2 Tl at 2.37 and 2.52 Å", "O8": "1 Se at 1.71 Å and 1 Tl at 2.23 Å (Se–O–Tl 110°)", "O9": "1 Se at 1.70 Å and 2 Cu at 1.92 and 2.75 Å"}, "shortest_distances_of_other_pairs_Å": {"Cu–Cu": 3.08, "Tl–Cu": 3.92}, "lowest_mixture_of_other_formulas": [{"formula": "CuSeO3", "space_group": "Pbca", "share_of_atoms": 0.517, "formation_energy_eV_per_atom": -0.789, "structure_is_from": "the Materials Project"}, {"formula": "Tl2(SeO3)3", "space_group": "P2_1/c", "share_of_atoms": 0.483, "formation_energy_eV_per_atom": -0.812, "structure_is_from": "the Materials Project"}], "energy_above_that_mixture_meV_per_atom": -10}, "measured": ["Measured at an unlisted temperature: a = 4.803 Å, b = 9.605 Å, c = 9.934 Å, α = 67.05°, β = 81.41° and γ = 77.96° (Zeitschrift für Kristallographie 214, 305, 1999; COD 8103509). The relaxed volume is 2.0% larger. In the measured cell, the relaxed fractional coordinates put every atom within 0.11 Å of its measured place.", "Measured: volume 14.19 Å³/atom (diffraction)."], "notes_on_the_results": {"notes": ["Through its 8 O, Tl shares edges with 1 Tl and 3 Se, and corners with 2 Tl, 3 Cu and 2 Se. Through its 4 O, Cu1 shares corners with 2 Tl and 4 Se. Through its 6 O, Cu2 shares edges with 2 Cu, and corners with 2 Tl and 6 Se. Through its 3 O, Se1 shares an edge with 1 Tl, and corners with 1 Tl and 1 Cu. Through its 3 O, Se2 shares an edge with 1 Tl, and corners with 1 Tl and 3 Cu. Through its 3 O, Se3 shares an edge with 1 Tl, and corners with 4 Cu.", "The relaxed crystal is itself among the listed phases, one from the Materials Project, and the Materials Project or the COD lists a sample in its space group.", "Without a U, the gap in r²SCAN of a compound with moments on an open d shell can be several times too narrow."]}, "run_times": {"relaxation_and_ground_state": ["The learned potential PET-MAD, first guess at the structure, which DFT may not use (29 atoms): 12 s on 4 vCPUs (Intel Xeon).", "r²SCAN single point, 28 runs: from 13 s (29 atoms, 48 k-points, light settings) to 75 s (58 atoms, 56 k-points, spin-polarised) on 16 vCPUs (AMD EPYC), summing to 13 min.", "r²SCAN relaxation, 3 runs (spin-polarised): from 38 s (58 atoms, 12 k-points, 6 steps) to 75 s (29 atoms, 48 k-points, 10 steps) on 16 vCPUs (AMD EPYC), summing to 2.6 min.", "r²SCAN single point with band energies, 3 runs (58 atoms, spin-polarised): from 32 s (8 k-points, bands at 13 k-points) to 2.4 min (56 k-points, bands at 53 k-points) on 16 vCPUs (AMD EPYC), summing to 4.6 min.", "r²SCAN+SOC single point with band energies (58 atoms, 8 k-points, bands at 13 k-points): 2.0 min on 16 vCPUs (AMD EPYC).", "Together these used 5.9 vCPU-hours."]}}